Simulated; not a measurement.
{"formula": "Fe2CoInN", "space_group": "P4/mmm", "property": "electric field gradients and quadrupole couplings", "method": {"name": "r²SCAN", "program": "dft", "known_error": "In our tests on 74 crystals, none a known magnet or with a U, 83 quadrupole couplings lay typically 10% from the measured ones, but small ones can be far off, and in four salts with nearly degenerate d orbitals Fe's Mössbauer splittings were mostly 1.6 to 3 times too large."}, "notes": ["The gradients are for atoms at rest. Vzz is the tensor's principal value of largest size. A coupling is the size of eQVzz/h, for the isotope's tabulated quadrupole moment Q (Stone, IAEA, INDC(NDS)-0833, 2021).", "Spin–orbit coupling is left out, which can move the gradients at and beside In. In our tests it moved some heavy elements' by next to nothing, and Bi's in Bi₂Se₃ by over half.", "The gradients are those of the magnetic state, whose order, uneven filling of the orbitals or slight distortion can give a site a gradient or an asymmetry that the structure's symmetry forbids. Where it makes a site's atoms differ, the largest is given. An NQR line leaves out the hyperfine field of that order, which would split it.", "The remaining notes are on the crystal's structure and ground state.", "r²SCAN can give a metal moments that are too large, or that the real one lacks, and can choose the wrong order."], "caution": "Some of these results are doubtful; see the notes after them.", "values": {"sites": {"Fe": {"Vzz_1e21_V_per_m2": -5.37, "asymmetry": 0.78}, "Co": {"Vzz_1e21_V_per_m2": 1.49, "asymmetry": 0.0, "isotope": "59Co", "quadrupole_coupling_size_MHz": 15.1, "highest_NQR_line_MHz": 3.24}, "In": {"Vzz_1e21_V_per_m2": -0.58, "asymmetry": 0.0, "Vzz_axis": "along c", "isotope": "115In", "quadrupole_coupling_size_MHz": 10.8, "highest_NQR_line_MHz": 1.79}, "N": {"Vzz_1e21_V_per_m2": 1.27, "asymmetry": 0.0, "isotope": "14N", "quadrupole_coupling_size_MHz": 0.629, "highest_NQR_line_MHz": 0.472}}}, "structure": {"cell": {"a": 3.852, "c": 3.922}, "sites": [["Fe", "2e", 0, 0.5, 0.5], ["Co", "1a", 0, 0, 0], ["In", "1c", 0.5, 0.5, 0], ["N", "1b", 0, 0, 0.5]], "relaxed_in": "r²SCAN", "starting_structure": "a calculated one from the Alexandria database"}, "ground_state": {"method": "r²SCAN", "program": "dft", "energy_above_hull_meV_per_atom": 161, "magnetic_order": "ferromagnetic"}, "notes_on_the_results": {"notes": ["By Löwdin's projections, In's p orbital along the axis of Vzz holds 0.89 electrons, and the two across it 0.88 each on average. These counts move charge from anions to cations, so they compare only between sites with like neighbours, and to about 0.03 electron. In our tests an imbalance of under 0.2 electron followed the gradient poorly.", "At Fe, Co and N, a coarser mesh of k-points may change the gradient by up to a quarter, or by 0.04 × 10²¹ V/m² where it is small."]}, "run_times": {"this_property": ["r²SCAN single point with electric field gradients (5 atoms, 6,750 k-points, spin-polarised): 50 s on 16 vCPUs (AMD EPYC).", "r²SCAN single point with electric field gradients (5 atoms, 3,136 k-points, spin-polarised): 80 s on 4 vCPUs (AMD EPYC).", "r²SCAN single point (5 atoms, 1,458 k-points, spin-polarised): 51 s on 4 vCPUs (AMD EPYC).", "Together these used 22 vCPU-minutes."]}}